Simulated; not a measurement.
{"formula": "CsSi", "space_group": "P-43n", "property": "Bader charges", "method": {"name": "r²SCAN, with Bader's analysis of the density", "program": "our DFT code", "known_error": "In our tests on over 100 crystals, our DFT code's and VASP's mean charges of an element differed by 0.01 e in the median, and by about 0.3 e at most, in perchlorates, where our DFT code's match a calculation with all the electrons."}, "notes": ["A Bader charge is not an oxidation state: in a salt it's usually smaller, and in an alloy it also counts how the atoms share the space.", "Our own script averages the atoms' charges, and gives any maximum of the density on a bond between two like atoms of a non-metal or metalloid to those atoms.", "The remaining notes are on the crystal's structure and ground state.", "The gap in r²SCAN is typically 20 to 30% too narrow, by our tests."], "caution": "The crystal's structure or ground state is in some doubt; see the notes after the results.", "structure": {"cell": {"a": 13.621}, "sites": [["Cs", "8e", 0.1666, 0.1666, 0.1666], ["Cs", "24i", 0.0661, 0.1416, 0.6628], ["Si", "8e", 0.4373, 0.4373, 0.4373], ["Si", "24i", 0.0587, 0.4329, 0.6882]], "relaxed_in": "r²SCAN", "starting_structure": "a measured one from the Crystallography Open Database"}, "values": {"mean_charges_e": {"Cs": 0.7, "Si": -0.7}, "mean_basin_volumes_Å3": {"Cs": 42.1, "Si": 36.6}}, "ground_state": {"method": "r²SCAN", "program": "our DFT code", "energy_above_hull_meV_per_atom": 0, "magnetic_order": "none"}, "notes_on_the_results": {"notes": ["The remaining notes are on the crystal's structure and ground state.", "Only estimates put some other structures of this formula higher, so one may still be lower. They rest on stored DFT results in VASP's r²SCAN, shifted by a fit to the scale of our DFT code's r²SCAN. Only the shift depends on structures that a learned potential relaxed."]}, "run_times": {"this_property": ["Our DFT code, r²SCAN single point with Bader charges (64 atoms, 3×3×3 k-mesh): 54 s on 16 vCPUs (AMD EPYC)."]}}